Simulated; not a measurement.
{"formula": "SrLaNiRuO6", "space_group": "Pc", "property": "Mössbauer parameters", "of": {"nucleus": "99Ru"}, "method": {"name": "r²SCAN", "program": "dft", "known_error": "In our tests its isomer shifts missed 11 measured ones by 0.06 mm/s on average, of a range of 1.9."}, "notes": ["Those differ slightly, which adds to the error of any difference between the runs, and can by itself fail a check.", "The parameters are for atoms at rest. Velocities are for the γ ray of 89.4 keV. They are calculated without the U, on the structure and in the magnetic order that r²SCAN+U gave. The coupling is eQVzz, for the excited level's tabulated quadrupole moment Q of +231 mb (Stone, IAEA, INDC(NDS)-0833, 2021).", "The hyperfine field rests on the calculated magnetic order, leaves out its orbital and dipolar parts, which can be as large, and isn't given as a value. In our tests on two oxides, with parallel spins, it was 0.9 and 2.9 times the measured one.", "The isomer shift is against Ru metal, from the density at the nucleus by a straight line that is fitted to the measured shifts of 11 sites. Four of those are complex ions, which we calculated in salts of our own choice. We haven't compared this nucleus's calculated couplings with measured ones.", "The gradients are those of the magnetic state, whose order, uneven filling of the orbitals or slight distortion can give a site a gradient or an asymmetry that the structure's symmetry forbids.", "The gradient at Ru depends on how its open d shell is filled, which spin–orbit coupling, left out here, can change. In our tests on four salts of Fe with nearly degenerate d orbitals, the splittings were mostly 1.6 to 3 times too large.", "Where the asymmetry is near 1, the signs and Vzz's axis say little.", "The remaining notes are on the crystal's structure and ground state.", "r²SCAN+U can choose the wrong magnetic order, or give one to a crystal that really has none."], "caution": "The crystal's structure or ground state is in some doubt; see the notes after the results.", "values": {"sites": {"Ru": {"isomer_shift_mm_per_s": 0.02, "quadrupole_coupling_mm_per_s": 0.06, "Vzz_1e21_V_per_m2": 0.76, "asymmetry": 0.96, "Vzz_axis": "at 44° to its shortest bond (to O)", "contact_hyperfine_field_T": null}}}, "structure": {"cell": {"a": 5.558, "b": 5.57, "c": 9.639, "beta": 125.3}, "sites": [["Sr", "2a", 0, 0.2232, 0], ["La", "2a", 0.488, 0.2863, 0.4989], ["Ni", "2a", 0.2438, 0.2465, 0.7498], ["Ru", "2a", 0.7447, 0.2473, 0.2499], ["O", "2a", 0.0657, 0.044, 0.2889], ["O", "2a", 0.4433, 0.4654, 0.2195], ["O", "2a", 0.5051, 0.0336, 0.7123], ["O", "2a", 0.56, 0.2624, 0.0064], ["O", "2a", 0.9174, 0.2407, 0.494], ["O", "2a", 0.9932, 0.478, 0.7823]], "relaxed_in": "r²SCAN+U (U = 2.4 eV on Ni)", "starting_structure": "a calculated one from the Materials Project"}, "ground_state": {"method": "r²SCAN+U", "program": "dft", "energy_above_hull_meV_per_atom": 0, "magnetic_order": "antiferromagnetic"}, "notes_on_the_results": {"notes": ["At Ru the calculation gives a contact hyperfine field of size 43.8 T.", "By Löwdin's projections, Ru's d orbitals hold 6.01 electrons, and dxy + dx²−y² − (dxz + dyz)/2 − dz² is +0.02, with z along the axis of Vzz. These counts move charge from anions to cations, so they compare only between sites with like neighbours, and to about 0.03 electron. A positive imbalance makes Vzz more positive, but uneven p orbitals, which aren't counted, often outweigh it.", "The remaining notes are on the crystal's structure and ground state.", "The crystal has moments on Ru, which has no U, and in our tests on such compounds the gap in r²SCAN+U was typically a third of HSE06's.", "The ground state leaves out spin–orbit coupling, which is strong on Ru, and can change or remove the moments, and with them the order and any gap."]}, "run_times": {"this_property": ["r²SCAN single point, 2 runs (40 atoms, spin-polarised): 21 s (16 k-points) and 67 s (90 k-points) on 16 vCPUs (AMD EPYC).", "r²SCAN single point with electric field gradients (40 atoms, 90 k-points, spin-polarised): 89 s on 16 vCPUs (AMD EPYC).", "r²SCAN single point (40 atoms, 90 k-points, spin-polarised): 2.1 min on 16 vCPUs (AMD EPYC).", "Together these used 80 vCPU-minutes."]}}